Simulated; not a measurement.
{"formula": "Ca2Pd4Ge3Si", "space_group": "P-4m2", "property": "optical response and colour of a metal", "method": {"name": "r²SCAN", "program": "dft", "known_error": "In our tests on 21 metals, its reflectance near 633 nm missed the measured one by 4 percentage points in the median, but by 19 to 28 in copper, TiN and AuAl₂, and in an earlier test by 38 in VN."}, "notes": ["The spectrum is that of independent particles, without local fields or spin–orbit coupling. The free electrons' damping isn't calculated, but taken as 0.1 eV. The transitions between bands are smeared by 0.1 eV, and their lifetimes, which would smooth peaks and dips, are left out.", "A reflectance is a flat surface's at normal incidence, and the colour is that of its mirror reflection in daylight. They and ε are means over polarisations. The film is free-standing and has that mean ε, and the sunlight is AM1.5G. The sphere is far smaller than the wavelength, and a value for a range is a mean over photon energy.", "The lowest plasmon is taken as the first energy at which ε₁ rises through zero with an ε₂ under 2, or under 5 if that zero is sharp. The strongest peak of energy loss can lie far higher. Over 8 eV ε₁ often grazes zero, so the plasmon can be many eV wide, and another zero could have counted. Its energy hasn't been tested against measurement."], "values": {"unscreened_plasma_energy_of_free_electrons_eV": 5.36, "least_unscreened_plasma_energy_over_polarisations_eV": 3.69, "polarisation_of_plasmon_and_onset": "across c", "lowest_plasmon_eV": 13.15, "interband_onset_eV": null, "reflectance_percent": {"450 nm": 50, "550 nm": 68, "633 nm": 72, "650 nm": 73}, "permittivity_at_633_nm": {"ε1": -12, "ε2": 11}, "interband_ε2": {"0.5 eV": 43, "0.75 eV": 59, "1 eV": 36, "1.25 eV": 33, "1.5 eV": 20, "2 eV": 10, "3 eV": 4.4, "5 eV": 6.8}, "plasmonic_quality_−ε1/ε2_at_633_nm": 1.1, "colour_CIELAB": {"L*": 86, "a*": -2, "b*": 15, "C*": 15}, "sunlight_absorbed_by_an_opaque_piece_percent": 30, "daylight_through_a_10_nm_film_percent": 42, "width_of_hyperbolic_range_eV": 0.0, "absorption_of_a_small_sphere_in_water_um2_per_um3": {"400 to 700 nm": 36, "700 to 1350 nm": 3.7}, "mean_interband_ε2_from_800_to_2500_nm": 39}, "structure": {"cell": {"a": 4.239, "c": 10.254}, "sites": [["Ca", "2g", 0, 0.5, 0.2548], ["Pd", "1a", 0, 0, 0], ["Pd", "1b", 0.5, 0.5, 0], ["Pd", "2g", 0, 0.5, 0.6255], ["Ge", "1c", 0.5, 0.5, 0.5], ["Ge", "2g", 0, 0.5, 0.8689], ["Si", "1d", 0, 0, 0.5]], "relaxed_in": "r²SCAN", "starting_structure": "a calculated one from the Alexandria database"}, "ground_state": {"method": "r²SCAN", "program": "dft", "energy_above_hull_meV_per_atom": 46, "magnetic_order": "none"}, "notes_on_the_results": {"notes": ["The free electrons' plasma energy is 5.36 eV (6.0 across c and 3.7 along c). The plasmon is given for light polarised across c, where the crystal conducts best. That polarisation's ε₁ first rises through zero at 3.44 eV, but with an ε₂ of 5.1 that is too damped to count as a plasmon. The lowest zero that is sharp, or has little loss, is the plasmon at 13.15 eV. By axis, the lowest plasmons are: none under 8 eV (a zero at 3.44 eV is too damped) across c and 3.26 eV (a zero at 0.46 eV is too damped) along c.", "Up to 8 eV, the mean ε₂ of the transitions between bands has local peaks of 61 at 0.7 eV and 6.8 at 5.0 eV. For light polarised across c, the ε₂ of the transitions between bands is already over 1 at 0.3 eV, the lowest energy that is looked at, so no onset is given. A clear window, in which it stays under 1 just above the plasmon, is looked for only where the plasmon lies under 5 eV.", "Between 0.5 and 5 eV, a small sphere of it in water absorbs with its most prominent peak at 2.94 eV, where its cross-section for each volume is 65 μm² per μm³ and ε is −3.0 + 3.7i for the polarisation that absorbs most. The sphere's plasmon needs ε₁ near −3.5 and a small ε₂.", "From 5.19 eV to 6.27 eV, ε₁ is negative for one polarisation and positive for another, and that is the widest of several such stretches. But to count as hyperbolic it has to be larger in size than ε₂ in both, and no such range is 0.05 eV wide. Within that stretch it comes nearest at 5.61 eV, where ε is 0.89 + 6.2i across c and −1.0 + 7.1i along c."]}, "run_times": {"this_property": ["r²SCAN single point with independent-particle optics (10 atoms, 300 k-points, 75-point k-mesh for the optics, 157 bands, k·p interpolation between the k-points): 72 s on 4 vCPUs (AMD EPYC)."]}}